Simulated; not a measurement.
{"formula": "Tl3VSe4", "space_group": "I-43m", "property": "Bader charges", "method": {"name": "r²SCAN+rVV10, with Bader's analysis of the density", "program": "our DFT code", "known_error": "In our tests on over 100 crystals, our DFT code's and VASP's mean charges of an element differed by 0.01 e in the median, and by about 0.3 e at most, in perchlorates, where our DFT code's match a calculation with all the electrons."}, "notes": ["A Bader charge is not an oxidation state: in a salt it's usually smaller, and in an alloy it also counts how the atoms share the space.", "Our own script averages the atoms' charges, and gives any maximum of the density on a bond between two like atoms of a non-metal or metalloid to those atoms.", "The values leave out spin–orbit coupling.", "The remaining notes are on the crystal's structure and ground state.", "The gap in r²SCAN+rVV10 is typically 20 to 30% too narrow, by our tests."], "values": {"mean_charges_e": {"Tl": 0.56, "V": 1.42, "Se": -0.78}, "mean_basin_volumes_Å3": {"Tl": 29.4, "V": 10.8, "Se": 33.0}}, "structure": {"cell": {"a": 7.729}, "sites": [["Tl", "6b", 0, 0.5, 0.5], ["V", "2a", 0, 0, 0], ["Se", "8c", 0.1703, 0.1703, 0.1703]], "relaxed_in": "r²SCAN+rVV10", "starting_structure": "a calculated one from the Materials Project"}, "ground_state": {"method": "r²SCAN+rVV10", "program": "our DFT code", "energy_above_hull_meV_per_atom": 0, "magnetic_order": "none"}, "run_times": {"this_property": ["Our DFT code, r²SCAN+rVV10 single point with Bader charges (8 atoms, 6×6×6 k-mesh): 20 s on 4 vCPUs (AMD EPYC)."]}}